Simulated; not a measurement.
{"formula": "Co2V2O5(SeO3)2", "space_group": "P2_1/m", "property": "band gap", "method": {"name": "HSE06, without phonons or spin–orbit coupling", "program": "dft", "known_error": "In our tests on 44 magnetic insulators of 3d metals, HSE06 missed the measured gap, mostly an edge of absorption, by 0.7 eV on average, and was usually too wide."}, "notes": ["Whether the gap is direct is judged in the zone of the magnetic cell, which is twice as large as the crystal's primitive cell and folds its bands.", "Excitations within a partly filled d shell can absorb light far below this gap.", "The remaining notes are on the crystal's structure and ground state.", "r²SCAN+U can choose the wrong magnetic order, or give one to a crystal that really has none."], "structure": {"cell": {"a": 4.795, "b": 8.866, "c": 10.635, "beta": 101.12}, "sites": [["Co", "4f", 0.042, 0.07, 0.3663], ["V", "4f", 0.4642, 0.5617, 0.1495], ["Se", "2e", 0.6112, 0.25, 0.5499], ["Se", "2e", 0.8607, 0.25, 0.1016], ["O", "2e", 0.3121, 0.25, 0.4328], ["O", "2e", 0.682, 0.25, 0.8511], ["O", "2e", 0.8296, 0.25, 0.2553], ["O", "4f", 0.2121, 0.5973, 0.496], ["O", "4f", 0.2335, 0.041, 0.2082], ["O", "4f", 0.2495, 0.0764, 0.7395], ["O", "4f", 0.3741, 0.6002, 0.9525]], "relaxed_in": "r²SCAN+U (U = 2.3 eV on Co and 1 eV on V)", "starting_structure": "a measured one from the Crystallography Open Database"}, "values": {"band_gap_eV": 2.82, "gap_type": "indirect, but nearly direct", "least_direct_gap_eV": 2.83, "sizes_of_the_largest_moments_within_atomic_spheres_μB": {"Co": 2.63}}, "ground_state": {"method": "r²SCAN+U", "program": "dft", "energy_above_hull_meV_per_atom": 0, "band_gap_eV": 1.99, "magnetic_order": "antiferromagnetic"}, "run_times": {"this_property": ["HSE06 single point with band energies (68 atoms, 6 k-points, bands at 3 k-points, spin-polarised): 2.4 min on 32 vCPUs (AMD EPYC)."]}}